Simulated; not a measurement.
{"formula": "Zr3NiIr2Ga2Al", "space_group": "Amm2", "property": "plasma frequency and Fermi velocity", "method": {"name": "r²SCAN", "program": "The DFT code and BoltzTraP2 26.3.1", "known_error": "In our tests on 28 metals, its plasma frequencies missed the measured ones by 13% in the median and were mostly too high, most of all in the magnets Fe and FeSn, at 1.7 and 2.6 times the measured."}, "notes": ["BoltzTraP2 interpolated the bands from 228 irreducible k-points. The sums over the Fermi surface are at 300 K, without spin–orbit coupling. The plasma frequency is Drude's, unscreened. All electrons are taken to have one mean free path λ, which isn't calculated. Correlations that make electrons heavier are left out."], "caution": "Some of these results are doubtful; see the notes after them.", "values": {"plasma_frequency_eV": 3.54, "rms_fermi_velocity_1e5_m_per_s": 4.36, "resistivity_times_mean_free_path_1e-16_ohm_m2": 19.2, "lowest_plasma_frequency_eV": 1.57, "highest_plasma_frequency_eV": 5.69, "resistivity_times_mean_free_path_along_best_axis_1e-16_ohm_m2": 7.92, "resistivity_times_mean_free_path_along_worst_axis_1e-16_ohm_m2": 71.5}, "structure": {"cell": {"a": 3.428, "b": 12.371, "c": 7.088}, "sites": [["Zr", "2a", 0, 0, 0], ["Zr", "4d", 0, 0.2013, 0.4032], ["Ni", "2a", 0, 0, 0.6028], ["Ir", "4e", 0.5, 0.1646, 0.106], ["Ga", "4e", 0.5, 0.1267, 0.7269], ["Al", "2b", 0.5, 0, 0.3535]], "relaxed_in": "r²SCAN", "starting_structure": "a calculated one from the Open Quantum Materials Database"}, "ground_state": {"method": "r²SCAN", "program": "dft", "energy_above_hull_meV_per_atom": 9, "magnetic_order": "none"}, "notes_on_the_results": {"notes": ["The plasma frequency is 5.69 eV along a, 1.64 along b and 1.57 along c, with a root mean square of 3.54. On their own k-mesh, these sums have 0.42 states per eV and atom at the Fermi level.", "The resistivity times λ is 7.92 × 10⁻¹⁶ Ω m² along a, 61.9 along b and 71.5 along c, with a harmonic mean of 19.2.", "Its free electrons move almost only along one direction. Such a metal often opens a gap by a Peierls distortion, which needs a larger cell or less symmetry than the relaxation allows."]}, "run_times": {"this_property": ["r²SCAN single point with band energies (9 atoms, 288 k-points, bands at 100 k-points): 30 s on 4 vCPUs (AMD EPYC).", "r²SCAN single point with band energies, 2 runs (9 atoms, 288 k-points): 13 s (bands at 228 k-points) and 18 s (bands at 320 k-points) on 16 vCPUs (AMD EPYC).", "BoltzTraP2, band interpolation and Boltzmann transport, 2 runs (9 atoms, 6 bands): 4 s (100 irreducible k-points) and 4 s (228 irreducible k-points) on 4 vCPUs (AMD EPYC).", "Together these used 11 vCPU-minutes."]}}